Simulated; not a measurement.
{"formula": "Ni0.25Mg1.75V2O7", "space_group": "P2_1/c", "property": "random alloy", "of": {"alloy": "(Ni1-xMgx)2V2O7", "x": 0.875}, "method": {"name": "r²SCAN+U (U = 2.4 eV on Ni and 1 eV on V) on a special quasirandom cell of 88 atoms, at 0 K and without the entropy of mixing; the gap is HSE06's without spin–orbit coupling, from that cell's highest filled level to its lowest empty one", "program": "The DFT code, and icet 4.0 for the arrangement", "known_error": "In our tests on 44 magnetic insulators of 3d metals, HSE06 missed the measured gap, mostly an edge of absorption, by 0.7 eV on average, and was usually too wide."}, "notes": ["The gap is that of one small arrangement, whose outermost levels may lie on a few atoms, so it can differ in a larger cell.", "In our tests two codes' mixing energies differed by up to 1.3 meV per atom, which here would be 0.07 eV in the interaction parameter.", "r²SCAN+U can choose the wrong magnetic order for an end member, or give one to a crystal that really has none.", "The cell holds only 2 Ni atoms, so it is a rough stand-in for a random alloy.", "The distances are means over each shared site's 6 nearest atoms.", "Ni could take 2 kinds of site, and which it prefers wasn't sought.", "The formation energy is relative to hcp Mg, Ni's fitted energy, V's fitted energy and O₂'s fitted energy."], "structure": {"cell": {"a": 6.594, "b": 8.378, "c": 9.443, "beta": 100.57}, "sites": [[{"Ni": 0.125, "Mg": 0.875}, "4e", 0.1467, 0.1215, 0.4637], [{"Ni": 0.125, "Mg": 0.875}, "4e", 0.3068, 0.1109, 0.1808], ["V", "4e", 0.1933, 0.0199, 0.814], ["V", "4e", 0.3599, 0.7416, 0.0309], ["O", "4e", 0.0285, 0.0791, 0.2473], ["O", "4e", 0.1487, 0.6214, 0.9952], ["O", "4e", 0.1715, 0.131, 0.9598], ["O", "4e", 0.2527, 0.1407, 0.6839], ["O", "4e", 0.3222, 0.6274, 0.652], ["O", "4e", 0.3925, 0.6297, 0.3767], ["O", "4e", 0.4292, 0.1301, 0.3984]], "relaxed_in": "r²SCAN+U", "starting_structure": "one between the relaxed Ni2V2O7 and Mg2V2O7, both begun in the structure of Ni2V2O7, which is a measured one from the Crystallography Open Database"}, "values": {"band_gap_eV": 4.34, "mixing_energy_meV_per_atom": 0.1, "interaction_parameter_eV_per_shared_site": 0.003, "formation_energy_eV_per_atom": -2.603, "net_spin_moment_μB_per_atom": 0.0, "mean_sizes_of_spin_moments_in_atomic_spheres_μB": {"Ni": 1.69}, "density_g_per_cm3": 3.51, "volume_Å3_per_atom": 11.66, "volume_above_vegards_law_percent": 0.0, "mean_nearest_neighbour_distances_Å": {"Ni–O": 2.06, "Mg–O": 2.08}}, "ground_state": {"method": "r²SCAN+U", "program": "dft", "energy_above_hull_meV_per_atom": 0}, "notes_on_the_results": {"notes": ["The cell's spins were started in the antiferromagnetic order that was found for Ni2V2O7. No other start was tried, so a lower state may exist, and a real alloy's spins may be disordered. The mixing energy is taken from each end member's own lowest state, which for Mg2V2O7 has no moments.", "The search for the arrangement kept half of the Mg atoms on the sites of each direction of spin, as a random alloy has them on average. The cell is partly ordered, since its pairs' correlations miss a random alloy's by up to 0.44, so its mixing energy may differ from a random alloy's.", "The structure is the supercell's average, in Ni2V2O7's symmetry, and the atoms lie up to 0.04 Å from its sites. A learned potential took the relaxation's first steps, and DFT finished it."]}, "run_times": {"this_property": ["The learned potential PET-OMat, first guess at the structure, which DFT may not use, 2 runs (44 atoms): 14 to 20 s each on 4 vCPUs (AMD EPYC).", "r²SCAN+U single point, 3 runs (44 atoms, spin-polarised): from 74 s (24 k-points) to 4.3 min (72 k-points) on 4 vCPUs, summing to 8.6 min.", "r²SCAN+U single point, 57 runs: from 7 s (44 atoms, 24 k-points, light settings) to 15 min (88 atoms, 48 k-points, spin-polarised) on 16 vCPUs, summing to 41 min.", "r²SCAN+U relaxation, 2 runs (spin-polarised): 58 s (44 atoms, 24 k-points, 6 steps) and 14 min (88 atoms, 18 k-points, 5 steps) on 16 vCPUs (Intel Xeon).", "r²SCAN+U single point with band energies (44 atoms, 72 k-points, bands at 72 k-points, spin-polarised): 7 s on one H100 GPU.", "r²SCAN+U single point with band energies (44 atoms, 72 k-points, bands at 17 k-points, spin-polarised): 3.8 min on 4 vCPUs (AMD EPYC 9R45).", "r²SCAN+U single point with band energies, 3 runs (spin-polarised): from 63 s (44 atoms, 72 k-points, bands at 20 k-points) to 18 min (88 atoms, 48 k-points, bands at 39 k-points) on 16 vCPUs, summing to 34 min.", "r²SCAN+U single point, 2 runs (44 atoms): 18 s (72 k-points) and 19 s (24 k-points, spin-polarised) on 16 vCPUs (AMD EPYC).", "r²SCAN+U relaxation (44 atoms, 24 k-points, 6 steps): 25 s on 16 vCPUs (AMD EPYC).", "r²SCAN+U single point with band energies, 3 runs (44 atoms, 72 k-points): from 21 s (bands at 34 k-points) to 36 s (bands at 71 k-points) on 16 vCPUs (AMD EPYC), summing to 87 s.", "The learned potential PET-OMat, relaxations of the shaken end members, with the choice of their supercell (88 atoms): 72 s on 4 vCPUs (AMD EPYC).", "icet and the learned potential PET-OMat, search for a special quasirandom structure, and its relaxation to start DFT from, 2 runs (88 atoms): 68 to 69 s each on 4 vCPUs (AMD EPYC).", "HSE06 single point with band energies (88 atoms, 8 k-points, bands at 2 k-points, spin-polarised): 13 min on 32 vCPUs (Intel Xeon).", "Together these used 33 vCPU-hours and 7 s of an H100.", "Its runs, timed or not, include those on its pure end members."]}}